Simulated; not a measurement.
{"formula": "C12H8Ca2O6", "space_group": "P2_1/c", "property": "relaxed structure and formation energy", "method": {"name": "r²SCAN+rVV10", "program": "dft", "known_error": "On molecular and organic crystals with hydrogen in our tests, none with a Hubbard U, it put 14 formation energies 0.1 eV per atom below their measured enthalpies, and made volumes 5% too small, on average. Its competing phases and elements may have used any of our builds. Put on one zero, their energies agreed within 0.13 meV per atom in nine of ten, but about one magnetic run in fifty ended in another state."}, "notes": ["The hull is built from a list of measured and predicted phases of these elements, in the same method. Most of those were relaxed by a learned potential and then loosely by DFT, which in a few left the potential's cell as it was.", "The formation energy leaves out zero-point energy, which matters with so much hydrogen.", "An organic compound can lie far above the hull and still keep, since its bonds change only over high barriers.", "The groups are judged by their atoms' distances, and leave out bonds to metals.", "A label such as H1 counts that element's sites, in the structure's order.", "The formation energy is relative to fcc Ca, H₂ molecules, graphite and O₂ molecules.", "Our list of phases has no other structure of this formula, so none was compared.", "The gap in r²SCAN+rVV10 is typically 20 to 30% too narrow, by our tests."], "structure": {"cell": {"a": 12.527, "b": 7.66, "c": 5.79, "beta": 95.12}, "sites": [["Ca", "4e", 0.0484, 0.1211, 0.2795], ["H", "4e", 0.1203, 0.725, 0.9843], ["H", "4e", 0.2465, 0.5963, 0.7153], ["H", "4e", 0.3733, 0.1429, 0.6287], ["H", "4e", 0.4294, 0.6559, 0.892], ["C", "4e", 0.1894, 0.0717, 0.8084], ["C", "4e", 0.2998, 0.0264, 0.9089], ["C", "4e", 0.3156, 0.5589, 0.6261], ["C", "4e", 0.3866, 0.0757, 0.7937], ["C", "4e", 0.4172, 0.5917, 0.7247], ["C", "4e", 0.4921, 0.0423, 0.8896], ["O", "4e", 0.0582, 0.6626, 0.9184], ["O", "4e", 0.1106, 0.027, 0.9192], ["O", "4e", 0.1784, 0.1581, 0.6227]], "relaxed_in": "r²SCAN+rVV10", "before_relaxation": {"source": "a measured one from the Crystallography Open Database", "space_group": "P2_1/c", "cell": {"a": 12.627, "b": 7.805, "c": 5.856, "beta": 95.95}, "sites": [["Ca", "4e", 0.046, 0.1197, 0.2794], ["H", "4e", 0.11, 0.704, 0.957], ["H", "4e", 0.2609, 0.5931, 0.7029], ["H", "4e", 0.3729, 0.1344, 0.6596], ["H", "4e", 0.4309, 0.6482, 0.8626], ["C", "4e", 0.1892, 0.0734, 0.8164], ["C", "4e", 0.3001, 0.0284, 0.9129], ["C", "4e", 0.3184, 0.5587, 0.6268], ["C", "4e", 0.3851, 0.0776, 0.7995], ["C", "4e", 0.42, 0.5924, 0.7218], ["C", "4e", 0.4912, 0.0428, 0.8929], ["O", "4e", 0.0574, 0.6608, 0.9195], ["O", "4e", 0.1123, 0.028, 0.9265], ["O", "4e", 0.1765, 0.1582, 0.6332]]}}, "values": {"formation_energy_eV_per_atom": -0.854, "energy_above_hull_meV_per_atom": 125, "cohesive_energy_eV_per_atom": 5.59, "band_gap_eV": 2.81, "gap_is_direct": false, "least_direct_gap_eV": 2.83, "density_g_per_cm3": 1.97, "volume_Å3_per_atom": 9.88, "magnetic_order": "none", "covalent_groups_of_non_metals_per_formula_unit": {"OH": 2, "C12H6O4": 1}, "dimensions_of_bonding": 3, "is_polar": false, "nearest_neighbours_Å": {"H–O": 0.96, "H–C": 1.08, "C–O": 1.26, "C–C": 1.37, "Ca–O": 2.32}, "neighbours": {"Ca": "8 O (7 at 2.32 to 2.57 and 1 at 2.90 Å)", "H1": "1 O at 0.96 Å, facing 1 O at 2.35 Å (O–H···O 113°)", "H2, H3 and H4": "1 C at 1.08 to 1.09 Å", "C1": "2 O at 1.26 and 1.27 Å (123° apart) and 1 C at 1.49 Å", "C2 and C6": "3 C at 1.38 to 1.49 Å", "C3, C4 and C5": "1 H at 1.08 to 1.09 Å and 2 C at 1.37 to 1.42 Å (C–C–C 120 to 121°)", "O1": "1 H at 0.96 Å and 3 Ca (2 at 2.32 and 1 at 2.36 Å)", "O2": "1 C at 1.27 Å and 3 Ca (1 at 2.40, 1 at 2.48 and 1 at 2.90 Å)", "O3": "1 C at 1.26 Å and 2 Ca at 2.47 and 2.57 Å"}, "shortest_distances_of_other_pairs_Å": {"Ca–C": 2.94, "Ca–Ca": 3.46}, "lowest_mixture_of_other_formulas": [{"formula": "CH4", "space_group": "I-43m", "share_of_atoms": 0.357, "formation_energy_eV_per_atom": -0.258, "structure_is_from": "the Materials Project"}, {"formula": "CaCO3", "space_group": "Pnma", "share_of_atoms": 0.357, "formation_energy_eV_per_atom": -2.484, "structure_is_from": "the Materials Project"}, {"formula": "C", "share_of_atoms": 0.286}], "energy_above_that_mixture_meV_per_atom": 125}, "measured": ["Measured at an unlisted temperature: a = 12.627 Å, b = 7.805 Å, c = 5.856 Å and β = 95.95° (Volkringer et al., Crystal Growth & Design, 2008; COD 4503165). The relaxed volume is 3.6% smaller. In the measured cell, the relaxed fractional coordinates put every atom but H within 0.07 Å of its measured place, and every H within 0.26 Å. A measured place of H is often rough, above all where it was found with X-rays, which hardly see H and put it too near the atom that it is bonded to."], "notes_on_the_results": {"notes": ["DFT reaches this structure both by itself and after a learned potential has taken the relaxation's first steps. No distortion of lower symmetry was looked for, except any that an order of spins or orbitals brings, so the crystal may be unstable against one.", "Through its 8 O, Ca shares faces with 2 Ca, and edges with 4 Ca. That count leaves out C.", "No moments survive from a start with parallel spins.", "The band gap is indirect, from a point near k = (0.37, 0, −0.33) to the zone-boundary point k = (0.5, 0.5, −0.5). The least direct gap lies at a point near k = (0.46, 0, −0.38). Here k is in the reciprocal axes of the conventional cell."]}, "run_times": {"relaxation_and_ground_state": ["The learned potential PET-MAD, first guess at the structure, which DFT may not use (56 atoms): 20 s on 4 vCPUs (AMD EPYC).", "r²SCAN+rVV10 single point, 3 runs (56 atoms): from 15 s (16 k-points, spin-polarised) to 21 s (72 k-points) on 16 vCPUs (AMD EPYC), summing to 52 s.", "r²SCAN+rVV10 relaxation, 2 runs (56 atoms, 8 steps): 18 s (16 k-points) and 20 s (12 k-points) on 16 vCPUs (AMD EPYC).", "r²SCAN+rVV10 single point with band energies, 3 runs (56 atoms, 16 k-points): from 10 s (bands at 10 k-points) to 23 s (bands at 57 k-points) on 16 vCPUs (AMD EPYC), summing to 46 s.", "Together these used 38 vCPU-minutes."]}}